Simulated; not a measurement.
{"formula": "Sr2RhPtZn", "space_group": "Imm2", "property": "optical response and colour of a metal", "method": {"name": "r²SCAN", "program": "dft", "known_error": "In our tests on 21 metals, its reflectance near 633 nm missed the measured one by 4 percentage points in the median, but by 19 to 28 in copper, TiN and AuAl₂, and in an earlier test by 38 in VN."}, "notes": ["The spectrum is that of independent particles, without local fields or spin–orbit coupling. The free electrons' damping isn't calculated, but taken as 0.1 eV. The transitions between bands are smeared by 0.1 eV, and their lifetimes, which would smooth peaks and dips, are left out.", "A reflectance is a flat surface's at normal incidence, and the colour is that of its mirror reflection in daylight. They and ε are means over polarisations. The film is free-standing and has that mean ε, and the sunlight is AM1.5G. The sphere is far smaller than the wavelength, and a value for a range is a mean over photon energy. The dip is the lowest clear local minimum from 390 to 750 nm, and its place is only rough.", "The lowest plasmon is taken as the first energy at which ε₁ rises through zero with an ε₂ under 2, or under 5 if that zero is sharp. The strongest peak of energy loss can lie far higher. Over 8 eV ε₁ often grazes zero, so the plasmon can be many eV wide, and another zero could have counted. Its energy hasn't been tested against measurement."], "structure": {"cell": {"a": 4.273, "b": 9.265, "c": 5.792}, "sites": [["Sr", "4d", 0, 0.3028, 0], ["Rh", "2a", 0, 0, 0.2528], ["Pt", "2a", 0, 0, 0.7435], ["Zn", "2b", 0, 0.5, 0.5085]], "relaxed_in": "r²SCAN", "starting_structure": "a calculated one from the Open Quantum Materials Database"}, "values": {"unscreened_plasma_energy_of_free_electrons_eV": 4.16, "least_unscreened_plasma_energy_over_polarisations_eV": 3.24, "polarisation_of_plasmon_and_onset": "along c", "lowest_plasmon_eV": 9.6, "interband_onset_eV": null, "reflectance_percent": {"450 nm": 42, "550 nm": 46, "633 nm": 47, "650 nm": 48}, "permittivity_at_633_nm": {"ε1": -0.55, "ε2": 12}, "dip_in_reflectance": {"wavelength_nm": 460, "reflectance_percent": 42}, "interband_ε2": {"0.5 eV": 31, "0.75 eV": 27, "1 eV": 18, "1.25 eV": 16, "1.5 eV": 18, "2 eV": 12, "3 eV": 9.2, "5 eV": 4.4}, "plasmonic_quality_−ε1/ε2_at_633_nm": 0.05, "colour_CIELAB": {"L*": 73, "a*": 2, "b*": 4, "C*": 4}, "sunlight_absorbed_by_an_opaque_piece_percent": 48, "daylight_through_a_10_nm_film_percent": 37, "width_of_hyperbolic_range_eV": 0.0, "absorption_of_a_small_sphere_in_water_um2_per_um3": {"400 to 700 nm": 20, "700 to 1350 nm": 7.5}, "mean_interband_ε2_from_800_to_2500_nm": 22}, "ground_state": {"method": "r²SCAN", "program": "dft", "energy_above_hull_meV_per_atom": 0, "magnetic_order": "none"}, "notes_on_the_results": {"notes": ["The free electrons' plasma energy is 4.16 eV (4.5 along a, 3.2 along b and 4.6 along c). The plasmon is given for light polarised along c, where the crystal conducts best. That polarisation's ε₁ first rises through zero at 1.87 eV, but with an ε₂ of 11 that is too damped to count as a plasmon. The lowest zero that is sharp, or has little loss, is the plasmon at 9.60 eV.", "Up to 8 eV, the mean ε₂ of the transitions between bands has a local peak of 32 at 0.6 eV. For light polarised along c, the ε₂ of the transitions between bands is already over 1 at 0.3 eV, the lowest energy that is looked at, so no onset is given. A clear window, in which it stays under 1 just above the plasmon, is looked for only where the plasmon lies under 5 eV.", "At 633 nm, by axis, ε is −8.0 + 13i along a, 4.4 + 11i along b and 2.0 + 12i along c. Depending on the polarisation, it reflects 62% along a, 38% along b and 43% along c, a contrast of 24 points.", "The absorption of a small sphere of it in water has no strong, clear peak between 0.5 and 5 eV, but rises to 108 μm² per μm³ by 5 eV. The sphere's plasmon needs ε₁ near −3.5 and a small ε₂.", "From 1.00 eV to 4.58 eV, ε₁ is negative for one polarisation and positive for another, and that is the widest of several such stretches. But to count as hyperbolic it has to be larger in size than ε₂ in both, and no such range is 0.05 eV wide. Within that stretch it comes nearest at 1.68 eV, where ε is −12 + 19i along a, 7.3 + 9.8i along b and −3.9 + 13i along c."]}, "run_times": {"this_property": ["r²SCAN single point with independent-particle optics (5 atoms, 576 k-points, 53 empty bands): 23 min on 4 vCPUs (AMD EPYC)."]}}